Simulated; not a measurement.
{"formula": "TlGdSe4", "space_group": "P4/nbm", "property": "Mössbauer parameters", "of": {"nucleus": "155Gd"}, "method": {"name": "r²SCAN+rVV10", "program": "dft", "known_error": "In our tests its isomer shifts missed 17 measured ones by 0.02 mm/s on average, of a range of 0.7."}, "notes": ["The parameters are for atoms at rest. Velocities are for the γ ray of 86.5 keV. The coupling is eQVzz, for the ground level's tabulated quadrupole moment Q of +1270 mb (Stone, IAEA, INDC(NDS)-0833, 2021).", "The isomer shift is against a source in SmPd₃, from the density at the nucleus by a straight line that is fitted to the measured shifts of 17 sites. Thirteen of those sites are in closely related silicides, and none is in an oxide. In our tests on three metals, Vzz was 0.4 to 1.6 times the measured one.", "Spin–orbit coupling is left out, which can move the gradients at and beside Tl and Gd. In our tests it moved some heavy elements' by next to nothing, and Bi's in Bi₂Se₃ by over half.", "The gradients are those of the magnetic state, whose order, uneven filling of the orbitals or slight distortion can give a site a gradient or an asymmetry that the structure's symmetry forbids.", "The remaining notes are on the crystal's structure and ground state.", "Without spin–orbit coupling, a narrow gap in r²SCAN+rVV10 of a compound of Sb, Te, Hg or Tl can be too wide as well as too narrow.", "r²SCAN+rVV10 can choose the wrong magnetic order, or give one to a crystal that really has none."], "values": {"sites": {"Gd": {"isomer_shift_mm_per_s": 0.58, "quadrupole_coupling_mm_per_s": 1.39, "Vzz_1e21_V_per_m2": 3.16, "asymmetry": 0, "Vzz_axis": "along c"}}}, "structure": {"origin_choice": 2, "cell": {"a": 6.256, "c": 8.21}, "sites": [["Tl", "2a", 0.25, 0.25, 0], ["Gd", "2b", 0.25, 0.25, 0.5], ["Se", "8m", 0.1148, 0.8852, 0.2883]], "relaxed_in": "r²SCAN+rVV10", "starting_structure": "a calculated one, made by putting other elements into a structure from the Materials Project or the Crystallography Open Database and relaxing it with the learned potential PET-OMat"}, "ground_state": {"method": "r²SCAN+rVV10", "program": "dft", "energy_above_hull_meV_per_atom": 0, "magnetic_order": "antiferromagnetic"}, "notes_on_the_results": {"notes": ["No hyperfine field is given, since in our tests at Eu and Gd its contact part was 3 to 8 times the whole measured field."]}, "run_times": {"this_property": ["r²SCAN+rVV10 single point with electric field gradients (24 atoms, 72 k-points, spin-polarised): 1.9 min on 16 vCPUs (Intel Xeon)."]}}